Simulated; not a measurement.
{"formula": "Ge3N4", "space_group": "P31c", "property": "second-order optical susceptibility", "method": {"name": "r²SCAN perturbation theory to third order, for the electrons at low frequency with the ions held", "program": "The DFT code, with our own scripts for the figures over directions", "known_error": "In our tests on 17 crystals with gaps over 1.5 eV in r²SCAN, a main entry was typically 15% from the one measured with infrared light and at worst 3 times it, in NaNO₂, and small entries were far rougher."}, "notes": ["The response has local fields but no excitons, and keeps r²SCAN's own gap, which is about 2.8 eV on its k-mesh, though a mesh can miss the band edges.", "d is half of χ⁽²⁾, in Voigt's notation with x along a and z along c. Symmetry, and Kleinman's at low frequency, gives the entries that aren't listed, and all change sign in the inverted crystal.", "A powder's d is Kurtz and Perry's root mean square over orientations, which ignores phase matching. The largest d is a size, without its sign.", "Miller's ratio is the powder's d over the cube of the mean linear susceptibility.", "The remaining notes are on the crystal's structure and ground state.", "The gap in r²SCAN is typically 20 to 30% too narrow, by our tests."], "values": {"powder_d_pm_per_V": 1.94, "largest_d_with_pump_and_harmonic_polarised_alike_pm_per_V": 2.89, "light_polarised_for_that_d": "at θ = 66° from z and φ = 60° from x", "d_pm_per_V": {"d31": -1.68, "d11": 1.65, "d33": 1.15}, "refractive_indices_for_light_polarised": {"across c": 2.19, "along c": 2.179}, "miller_ratio_pm_per_V": 0.036}, "measured": ["Measured on Ge3N4 (Fd-3m): refractive index 2.4 (Brillouin scattering combined with laser ultrasonics)."], "structure": {"cell": {"a": 8.215, "c": 5.94}, "sites": [["Ge", "6c", 0.0823, 0.5115, 0], ["Ge", "6c", 0.0859, 0.8326, 0.2963], ["N", "2a", 0, 0, 0.2972], ["N", "2b", "1/3", "2/3", 0.9391], ["N", "6c", 0.0032, 0.6835, 0.0428], ["N", "6c", 0.0447, 0.3884, 0.2722]], "relaxed_in": "r²SCAN", "starting_structure": "a calculated one from the Materials Project"}, "ground_state": {"method": "r²SCAN", "program": "dft", "energy_above_hull_meV_per_atom": 0, "magnetic_order": "none"}, "run_times": {"this_property": ["r²SCAN DFPT Raman tensors and χ⁽²⁾ with their ground state (28 atoms, 36 k-points, 96-point k-mesh for the density and further k-points of its own for the field's response): 3.9 min on 16 vCPUs (AMD EPYC)."]}}